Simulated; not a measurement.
{"series": "Capture at the (+2/+1) level of Si_Ga in wurtzite GaN, alone and with a neighbouring defect", "what_changes": "the neighbour", "about": "These values are gathered from the members' own records, and the series may have further members that aren't given here. A pair of members is compared in the methods that have both. The methods disagree on it if two put it in opposite orders, each by more than any stated margin, and it's otherwise too close to tell if one is within that margin. Signs are counted likewise. A percentage is null where the mean size is within the margin. Agreement between methods doesn't show that they're right.", "quantities": [{"quantity": "the level above the valence band, in eV", "methods_and_checks": ["DFT, in supercells of 120 to 224 sites, with the screened hybrid HSE06, r²SCAN with 1/ε∞ of exact exchange (DD-r²SCAN), the middle-range hybrid HISS and plain r²SCAN. Each has its own band edges and its own curves, along the line between the two charges' minima. A small v is a vacancy. HSE06's levels passed their lab check, missing 55 measured ones, mostly in Si, Ge and GaN, by 0.13 eV on average (10% of the gap), while HISS's and r²SCAN's failed it. HSE06's differences within a host missed by 0.14 eV, nearly their own mean size, its only three in oxides were about 0.4 eV too shallow, and no gate oxide or silicon nitride was checked."], "members": [{"member": "Si_Ga–v_N", "note": "Its own record has further notes.", "HSE06": 2.3, "DD-r²SCAN": 2.48, "HISS": 2.74, "r²SCAN": 1.68}, {"member": "Si_Ga–N_i", "note": "Its own record has further notes.", "HSE06": 1.04, "DD-r²SCAN": 1.29, "HISS": 1.36, "r²SCAN": 0.55}, {"member": "F_N–Si_Ga", "note": "+2 is never the stable charge. Its own record has further notes.", "HSE06": 1.9, "DD-r²SCAN": 2.18, "HISS": 2.41, "r²SCAN": 1.34}, {"member": "Si_Ga–F_i", "note": "+1 is never the stable charge. Its own record has further notes. It's outside the gap in r²SCAN. The search for starts, in HSE06 or r²SCAN, met a state well under its own lowest Si_Ga–F_i(+2), at this charge or another, in which the host had rearranged further or another defect had formed. That state wasn't taken as a start.", "HSE06": 0.38, "DD-r²SCAN": 0.39, "HISS": 0.68, "r²SCAN": -0.34}, {"member": "Mn_Ga–Si_Ga", "note": "Its own record has further notes.", "HSE06": 0.41, "DD-r²SCAN": 0.57, "HISS": 0.41, "r²SCAN": 0.33}], "agreement": {"margin": 0.03, "all methods": {"on_each_member's_sign": {"agree": 4, "disagree": 1}, "on_each_pair's_order": {"agree": 9, "disagree": 1}}, "DD-r²SCAN against HSE06": {"on_each_member's_sign": {"agree": 5, "disagree": 0}, "on_each_pair's_order": {"agree": 9, "disagree": 0, "too_close_to_tell": 1}, "mean_difference": 0.176, "mean_absolute_difference_as_percent_of_the_mean_size": 14.6, "mean_absolute_difference_in_changes_between_members_as_percent_of_their_mean_size": 11.8}, "HISS against HSE06": {"on_each_member's_sign": {"agree": 5, "disagree": 0}, "on_each_pair's_order": {"agree": 9, "disagree": 0, "too_close_to_tell": 1}, "mean_difference": 0.314, "mean_absolute_difference_as_percent_of_the_mean_size": 26.0, "mean_absolute_difference_in_changes_between_members_as_percent_of_their_mean_size": 21.8}, "r²SCAN against HSE06": {"on_each_member's_sign": {"agree": 4, "disagree": 1}, "on_each_pair's_order": {"agree": 9, "disagree": 0, "too_close_to_tell": 1}, "mean_difference": -0.494, "mean_absolute_difference_as_percent_of_the_mean_size": 41.0, "mean_absolute_difference_in_changes_between_members_as_percent_of_their_mean_size": 26.5}}}, {"quantity": "the mean of the two charges' relaxation energies, in eV", "methods_and_checks": ["DFT, in supercells of 120 to 224 sites, with the screened hybrid HSE06, r²SCAN with 1/ε∞ of exact exchange (DD-r²SCAN), the middle-range hybrid HISS and plain r²SCAN. Each has its own band edges and its own curves, along the line between the two charges' minima. A small v is a vacancy. These missed their lab check: 20 in HSE06, mostly in GaN, were too large by 0.17 eV on average (53% of their mean), as an offset and not a factor, though changes within a host were good to 28%."], "members": [{"member": "Si_Ga–v_N", "note": "Its own record has further notes.", "HSE06": 0.66, "DD-r²SCAN": 0.68, "HISS": 0.73, "r²SCAN": 0.61}, {"member": "Si_Ga–N_i", "note": "Its own record has further notes.", "HSE06": 0.84, "DD-r²SCAN": 0.87, "HISS": 0.95, "r²SCAN": 0.74}, {"member": "F_N–Si_Ga", "note": "+2 is never the stable charge. Its own record has further notes.", "HSE06": 0.99, "DD-r²SCAN": 1.01, "HISS": 1.09, "r²SCAN": 0.9}, {"member": "Si_Ga–F_i", "note": "+1 is never the stable charge. Its own record has further notes. HSE06's, DD-r²SCAN's, HISS's and r²SCAN's rest on an extended curve. In r²SCAN the relaxation energy of Si_Ga–F_i(+2) is from a calculated point that the curves leave out, where the carrier has partly spread.", "HSE06": 2.56, "DD-r²SCAN": 2.58, "HISS": 3.01}, {"member": "Mn_Ga–Si_Ga", "note": "Its own record has further notes.", "HSE06": 0.66, "DD-r²SCAN": 0.65, "HISS": 0.67, "r²SCAN": 0.61}]}, {"quantity": "the classical barrier to capturing an electron, in eV, where the level is in the gap and the curves give one under 2.5", "methods_and_checks": ["DFT, in supercells of 120 to 224 sites, with the screened hybrid HSE06, r²SCAN with 1/ε∞ of exact exchange (DD-r²SCAN), the middle-range hybrid HISS and plain r²SCAN. Each has its own band edges and its own curves, along the line between the two charges' minima. A small v is a vacancy. These missed their lab check: half of 16 in HSE06 were 0.12 to 2.3 eV where the measured activation energy is under 0.09, so a high one doesn't show that the real capture is slow."], "members": [{"member": "Si_Ga–v_N", "note": "Its own record has further notes. r²SCAN's rests on an extended curve.", "HSE06": 0.03, "r²SCAN": 0.0}, {"member": "Si_Ga–N_i", "note": "Its own record has further notes. r²SCAN's rests on an extended curve."}, {"member": "F_N–Si_Ga", "note": "+2 is never the stable charge. Its own record has further notes. HSE06's, DD-r²SCAN's and r²SCAN's rest on an extended curve.", "HSE06": 0.06, "r²SCAN": 0.02}, {"member": "Si_Ga–F_i", "note": "+1 is never the stable charge. Its own record has further notes. HSE06's, DD-r²SCAN's and HISS's rest on an extended curve.", "HSE06": 0.03, "DD-r²SCAN": 0.0, "HISS": 0.02}, {"member": "Mn_Ga–Si_Ga", "note": "Its own record has further notes. HSE06's, DD-r²SCAN's and r²SCAN's rest on an extended curve."}]}, {"quantity": "the classical barrier to capturing a hole, in eV, where the level is in the gap and the curves give one under 2.5", "methods_and_checks": ["DFT, in supercells of 120 to 224 sites, with the screened hybrid HSE06, r²SCAN with 1/ε∞ of exact exchange (DD-r²SCAN), the middle-range hybrid HISS and plain r²SCAN. Each has its own band edges and its own curves, along the line between the two charges' minima. A small v is a vacancy. These missed their lab check: half of 16 in HSE06 were 0.12 to 2.3 eV where the measured activation energy is under 0.09, so a high one doesn't show that the real capture is slow."], "members": [{"member": "Si_Ga–v_N", "note": "Its own record has further notes."}, {"member": "Si_Ga–N_i", "note": "Its own record has further notes.", "HSE06": 0.02, "DD-r²SCAN": 0.07, "HISS": 0.06, "r²SCAN": 0.01}, {"member": "F_N–Si_Ga", "note": "+2 is never the stable charge. Its own record has further notes. DD-r²SCAN's rests on an extended curve.", "r²SCAN": 0.04}, {"member": "Si_Ga–F_i", "note": "+1 is never the stable charge. Its own record has further notes."}, {"member": "Mn_Ga–Si_Ga", "note": "Its own record has further notes.", "HSE06": 0.02, "DD-r²SCAN": 0.0, "HISS": 0.02, "r²SCAN": 0.03}]}]}